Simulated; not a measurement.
{"formula": "InAsF6", "space_group": "R-3", "property": "point defect", "of": {"defect": "Sn on In's site"}, "method": {"name": "r²SCAN supercell at one k-point, searched from several starting structures in PBEsol, corrected for its size, and set against HSE06's band edges", "program": "VASP 6.6.1, with our DFT code for the band edges and the permittivity, and pydefect 0.10.1 for the correction"}, "notes": ["Charges from +1 to −1 were calculated, in a supercell of 64 atoms whose images lie 10.0 Å apart. There, at one mean-value k-point, away from Γ, VASP relaxed eleven defect structures with PBEsol, and then, with r²SCAN, the best at each charge that the defect held. A relaxation stops, often at its first step in the second functional, once it is predicted to gain under 4 meV more in the first or 8 meV in the second, and that gain is counted. One that runs out of steps may have up to 50 meV left. The size correction (after Kumagai and Oba) uses a static permittivity of 14 to 29 by axis.", "Only the nearest neighbours are listed, so longer bonds may be left out.", "The remaining notes are on the crystal's structure and ground state.", "The gap of a halide in r²SCAN is typically 25 to 35% too narrow, by our tests."], "caution": "Some of these results are doubtful; see the notes after them.", "values": {"stable_charges": null, "transition_levels": null, "formation_energy_with_fermi_level_at_valence_band_top_eV": null, "formation_energy_with_fermi_level_in_mid_gap_eV": null}, "structure": {"cell": {"a": 7.447, "c": 7.561}, "sites": [["In", "3a", 0, 0, 0], ["As", "3b", 0, 0, 0.5], ["F", "18f", 0.0593, 0.2128, 0.6344]], "relaxed_in": "r²SCAN", "starting_structure": "a calculated one from the Materials Project"}, "ground_state": {"method": "r²SCAN", "program": "our DFT code", "energy_above_hull_meV_per_atom": 279, "magnetic_order": "none"}, "notes_on_the_results": {"notes": ["The band edges are HSE06's, by our DFT code, 4.8 eV apart. Aligned by the mean electrostatic potential, HSE06's valence-band top lies 0.35 eV below r²SCAN's, and its conduction-band bottom 0.50 eV above r²SCAN's, whose gap is 3.94 eV with the supercell's settings. Unless it is said below, a deep level stays put while those edges move, so its depth changes by that edge's shift.", "The defect's levels aren't settled, since at a charge of 0 the whole cell rearranged. Started from the same rearrangement, the perfect supercell gains nothing that matters in PBEsol, so the rearrangement is the defect's own, and reaches too far for this cell.", "The study goes on without counting those runs of the defect, so none of the numbers below is settled. As the Fermi level rises through the gap, the defect's charge goes from +1 to 0, then −1. (+1/0) isn't settled: it comes out 1.25 eV above the valence-band top and 3.53 eV below the conduction-band bottom, but would move towards the trapped hole's level by as much as that one is too deep. The crossing (+1/−1) doesn't depend on that, and lies 1.73 eV above the valence-band top. (0/−1) lies 2.21 eV above the valence-band top and 2.57 eV below the conduction-band bottom: its hole traps itself on a single In (one with 1 F neighbour). That comes from the closed shell's own orbital, counted from the band edge, which avoids the self-interaction that spreads such a carrier. This level moves with that edge, so HSE06's shift is no part of its depth.", "At a charge of +1, it has 9 F at 2.26 to 3.26 Å, where In had 12 F at 2.96 to 3.11 Å (of which 3 F are now 3.29 to 3.68 Å away), and lies 0.7 Å off the site. At a charge of −1, it has 7 F at 2.09 to 3.14 Å, where In had 12 F at 2.96 to 3.11 Å (of which 5 F are now 3.18 to 3.74 Å away), and lies 0.7 Å off the site, and one F atom has moved 1.0 Å off its site. At a charge of 0 the defect has the trapped hole. 69% of its orbital is on one In, with 8% on one F nearby. The In's bond to F, of 2.34 Å, shortens by 0.27 Å.", "Formation energy, not settled: −1.27 eV with the Fermi level in mid-gap (−2.34 eV at the valence-band top and −3.66 eV at the conduction-band bottom), under the conditions of growth that favour the defect most, with chemical potentials, counted from the elements at 0 K, of −1.47 eV for Sn and −2.26 eV for In, in equilibrium with solid InF₃ from the Materials Project, solid Sn₃F₈ from the Materials Project and solid InSnF₇ (structure by analogy). Where the energy is below zero, the defect would form until it had moved the Fermi level. These energies put the crystal 279 meV per atom above its competing phases of other formulas, so it is taken as level with them, which narrows the chemical potentials' range or fixes them.", "At a charge of 0 the defect can capture an electron from the conduction-band bottom, which frees 2.57 eV. Its luminescence isn't settled, since its levels aren't, so these numbers are only for information. The atoms then move, by 8.2 amu^½ Å in mass-weighted distance, and give 1.33 eV to phonons, so the emission peaks at 1.25 eV. Of that relaxation, 0.54 eV is the correction for the cell's size, mostly for the ions' polarisation beyond it. The motion and its forces are only those within the cell. By the forces that set off that motion, the phonons' mean energy is 42 meV, and so the Huang–Rhys factor is 32. That makes the band 0.56 eV wide at half its height in the cold, and 0.68 eV at 300 K. The two states' parabolas cross 0.29 eV up, which is the classical barrier to capture without light. Any error in HSE06's gap passes into these energies.", "At a charge of 0 at least one starting structure didn't settle, or rearranged the whole cell, and is left out.", "These further numbers aren't settled. Another state at a charge of 0 isn't counted, since the whole cell rearranged. If it is counted, then by r²SCAN's own states, at +1, 0 and −1, without the trapped one, the uncounted state at a charge of 0 misses being stable by 0.25 eV."], "on_the_method": {"known_error": "Twenty donors' levels were 0.15 eV from measured ones on average, but the seven deeper than 0.1 eV were 0.4 off and the worst 1.4; formation energies were 0.5 eV off for Schottky and Frenkel pairs, nearly all in halides, and a like calculation of neutral oxygen vacancies was 0.8 eV off."}}, "run_times": {"this_property": ["Our DFT code, r²SCAN single point, 2 runs (8 atoms): 5 s (81 k-points) and 8 s (320 k-points) on 4 vCPUs (AMD EPYC).", "Our DFT code, HSE06 single point with band energies (8 atoms, 54 k-points, bands at 2 k-points): 19 s on 16 vCPUs (AMD EPYC).", "Our DFT code, r²SCAN single point with band energies (8 atoms, 160 k-points, bands at 4 k-points): 5 s on 4 vCPUs (AMD EPYC).", "Our DFT code, r²SCAN DFPT Γ-point phonons, permittivity and Born charges with their ground state (8 atoms, 81 k-points, further k-points of its own for the field's response): 23 s on 16 vCPUs (AMD EPYC).", "pydefect, finite-size charge corrections, 17 runs: 2 to 4 s each on 4 vCPUs (AMD EPYC), summing to 44 s.", "Its runs, timed or not, include those on the perfect crystal, and any on an element, but not those behind its hull of competing phases."]}}